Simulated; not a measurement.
{"formula": "K4La3CeS8", "space_group": "R-3m", "property": "band gap", "method": {"name": "HSE06, without phonons or spin–orbit coupling", "program": "dft", "known_error": "We have no test on such magnets, and in our tests on 44 magnetic insulators of 3d metals HSE06 missed the measured gap by 0.7 eV on average."}, "notes": ["Whether the gap is direct is left open, since the calculated cell is nearly 4 copies of a smaller one, whose bands it folds together.", "The remaining notes are on the crystal's structure and ground state.", "r²SCAN leaves the 4f electron of trivalent Ce at the Fermi level, which can make an insulator a metal. A partly filled 4f shell has several states in r²SCAN, and a calculation can end in one that is up to 0.1 eV per atom above the lowest.", "r²SCAN+rVV10 can choose the wrong magnetic order, or give one to a crystal that really has none."], "caution": "The crystal's structure or ground state is in some doubt; see the notes after the results.", "structure": {"cell": {"a": 8.518, "c": 21.764}, "sites": [["K", "3a", 0, 0, 0], ["K", "9e", 0.5, 0, 0], ["La", "9d", 0.5, 0, 0.5], ["Ce", "3b", 0, 0, 0.5], ["S", "6c", 0, 0, 0.2375], ["S", "18h", 0.1654, 0.8346, 0.5705]], "relaxed_in": "r²SCAN+rVV10", "starting_structure": "a calculated one from the Alexandria database"}, "values": {"band_gap_eV": 3.05, "gap_type": null, "least_direct_gap_eV": null}, "ground_state": {"method": "r²SCAN+rVV10", "program": "dft", "energy_above_hull_meV_per_atom": 0, "band_gap_eV": 0.91, "magnetic_order": "ferromagnetic", "kind_of_order_is_decided_in_this_method": false}, "notes_on_the_results": {"notes": ["The remaining notes are on the crystal's structure and ground state.", "The magnetic order is undecided, since the lowest states are too close to rank with confidence. The spins lie 8.5 Å or more apart and hardly couple, so they would be paramagnetic at all but the lowest temperatures."]}, "run_times": {"this_property": ["HSE06 single point with band energies (16 atoms, 16 k-points, bands at 3 k-points, spin-polarised): 2.5 min on 16 vCPUs (AMD EPYC)."]}}